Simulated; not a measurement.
{"formula": "Mg2AgIn", "space_group": "P4/mmm", "property": "plasma frequency and Fermi velocity", "method": {"name": "r²SCAN", "program": "The DFT code and BoltzTraP2 26.3.1", "known_error": "In our tests on 28 metals, its plasma frequencies missed the measured ones by 13% in the median and were mostly too high, most of all in the magnets Fe and FeSn, at 1.7 and 2.6 times the measured."}, "notes": ["BoltzTraP2 interpolated the bands from 594 irreducible k-points. The sums over the Fermi surface are at 300 K, without spin–orbit coupling. The plasma frequency is Drude's, unscreened. All electrons are taken to have one mean free path λ, which isn't calculated. Correlations that make electrons heavier are left out."], "structure": {"cell": {"a": 3.336, "c": 7.307}, "sites": [["Mg", "2g", 0, 0, 0.221], ["Ag", "1c", 0.5, 0.5, 0], ["In", "1d", 0.5, 0.5, 0.5]], "relaxed_in": "r²SCAN", "starting_structure": "a calculated one from the Alexandria database"}, "values": {"plasma_frequency_eV": 7.81, "rms_fermi_velocity_1e5_m_per_s": 12.4, "resistivity_times_mean_free_path_1e-16_ohm_m2": 10.6, "lowest_plasma_frequency_eV": 7.77, "highest_plasma_frequency_eV": 7.82, "resistivity_times_mean_free_path_along_best_axis_1e-16_ohm_m2": 10.4, "resistivity_times_mean_free_path_along_worst_axis_1e-16_ohm_m2": 10.7}, "ground_state": {"method": "r²SCAN", "program": "dft", "energy_above_hull_meV_per_atom": 16, "magnetic_order": "none"}, "notes_on_the_results": {"notes": ["The plasma frequency is 7.82 eV in the ab plane and 7.77 along c, with a root mean square of 7.81. On their own k-mesh, these sums have 0.31 states per eV and atom at the Fermi level.", "The resistivity times λ is 10.7 × 10⁻¹⁶ Ω m² in the ab plane and 10.4 along c, with a harmonic mean of 10.6.", "The remaining notes are on the crystal's structure and ground state.", "The crystal's relaxation began in space group Pmmm with 4 atoms in the primitive cell, and ended within 0.03 Å of the higher symmetry of space group P4/mmm."]}, "run_times": {"this_property": ["r²SCAN single point with band energies, 5 runs (4 atoms, 576 k-points): from 9 s (bands at 105 k-points) to 17 s (bands at 320 k-points) on 4 vCPUs (AMD EPYC), summing to 70 s.", "BoltzTraP2, band interpolation and Boltzmann transport, 3 runs (4 atoms, 4 bands): from 9 s (594 irreducible k-points) to 11 s (228 irreducible k-points) on 4 vCPUs (Intel Xeon), summing to 31 s.", "Together these used 6.7 vCPU-minutes."]}}